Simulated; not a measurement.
{"formula": "K3YbV2O8", "space_group": "P-3m1", "property": "relaxed structure and formation energy", "method": {"name": "r²SCAN", "program": "our DFT code", "known_error": "On oxides and halides in our tests, it missed measured formation enthalpies by 0.07 eV per atom and volumes by 1% on average."}, "notes": ["A learned potential took the relaxation's first steps, and DFT finished it. No distortion of lower symmetry was looked for, except any that an order of spins or orbitals brings, so the crystal may be unstable against one.", "The values with spin–orbit coupling rest on a further run, with no atom moved and the spins started along c. All the others leave it out. In our tests on six compounds, our DFT code and VASP differed by 0.01 eV per atom on average in the coupling's effect on the formation energy.", "The hull is built from a list of measured and predicted phases of these elements, in the same method. Most of those were relaxed by a learned potential and then loosely by DFT, which in a few left the potential's cell as it was.", "In our tests the cohesive energies of 22 transition metals missed by 0.4 eV per atom on average, and a compound carries its elements' errors in proportion.", "A label such as K1 counts that element's sites, in the structure's order.", "The formation energy is relative to bcc K, fcc Yb, bcc V and O₂ molecules.", "r²SCAN binds trivalent Yb too weakly, by about 0.6 eV for each Yb atom beyond its usual error, and divalent YbCl₂ by 0.4, in our tests against measurement. It also puts Yb's filled 4f levels too high, which narrows the gap of a compound of divalent Yb or closes it.", "Beside the open 4f shell of trivalent Ce, Eu or Yb, the gap in r²SCAN usually opens at the 4f levels, and was 4 to 8 times too narrow in our tests on five oxides.", "With spin–orbit coupling a gap in r²SCAN is usually too narrow, so it needn't be nearer the real one than the gap without.", "r²SCAN can choose the wrong magnetic order, or give one to a crystal that really has none."], "caution": "Some of these results are doubtful; see the notes after them.", "structure": {"cell": {"a": 5.884, "c": 7.486}, "sites": [["K", "1a", 0, 0, 0], ["K", "2d", "1/3", "2/3", 0.3182], ["Yb", "1b", 0, 0, 0.5], ["V", "2d", "1/3", "2/3", 0.7575], ["O", "2d", "1/3", "2/3", 0.9772], ["O", "6i", 0.1741, 0.8259, 0.6755]], "relaxed_in": "r²SCAN", "before_relaxation": {"source": "a calculated one from the Materials Project", "space_group": "P-3m1", "cell": {"a": 6.007, "c": 7.794}, "sites": [["K", "1a", 0, 0, 0], ["K", "2d", "1/3", "2/3", 0.3087], ["Yb", "1b", 0, 0, 0.5], ["V", "2d", "1/3", "2/3", 0.7562], ["O", "2d", "1/3", "2/3", 0.9773], ["O", "6i", 0.1754, 0.8246, 0.6795]]}}, "values": {"formation_energy_eV_per_atom": -2.722, "energy_above_hull_meV_per_atom": 0, "cohesive_energy_eV_per_atom": 5.34, "band_gap_eV": 1.0, "gap_is_direct": false, "least_direct_gap_eV": 1.06, "density_g_per_cm3": 3.85, "volume_Å3_per_atom": 16.03, "magnetic_order": "ferromagnetic", "kind_of_order_is_decided_in_this_method": false, "net_moment_μB_per_formula_unit": 1.0, "formation_energy_with_spin_orbit_eV_per_atom": -2.754, "band_gap_with_spin_orbit_eV": 0.73, "dimensions_of_bonding": 3, "is_polar": false, "nearest_neighbours_Å": {"V–O": 1.64, "Yb–O": 2.21, "K–O": 2.55}, "neighbours": {"K1": "12 O (6 at 3.01 and 6 at 3.40 Å)", "K2": "10 O (1 at 2.55, 6 at 2.94 and 3 at 3.13 Å)", "Yb": "6 O at 2.21 Å [YbO₆ octahedron]", "V": "4 O (1 at 1.64 and 3 at 1.74 Å) [VO₄ tetrahedron]", "O1": "1 V at 1.64 Å and 4 K (1 at 2.55 and 3 at 3.40 Å)", "O2": "1 V at 1.74 Å, 1 Yb at 2.21 Å and 4 K (2 at 2.94, 1 at 3.01 and 1 at 3.13 Å)"}, "shortest_distances_of_other_pairs_Å": {"K–V": 3.29, "K–Yb": 3.66, "Yb–V": 3.91}, "lowest_mixture_of_other_formulas": [{"formula": "K5V3O10", "space_group": "P4_12_12", "share_of_atoms": 0.771, "formation_energy_eV_per_atom": -2.498, "structure_is_from": "the Materials Project"}, {"formula": "Yb2O3", "space_group": "Ia-3", "share_of_atoms": 0.143, "formation_energy_eV_per_atom": -3.469, "structure_is_from": "the Materials Project"}, {"formula": "YbVO4", "space_group": "I4_1/a", "share_of_atoms": 0.086, "formation_energy_eV_per_atom": -3.062, "structure_is_by_analogy": true}], "energy_above_that_mixture_meV_per_atom": -37}, "measured": ["Measured: volume 16.00 Å³/atom (293 K, diffraction)."], "notes_on_the_results": {"notes": ["Another structure of this formula, one built by analogy with a form of K₃NdV₂O₈, in space group P2_1/m, lies 2 meV per atom below the crystal, which counts as a tie, and has nearly the same volume.", "The relaxed crystal is itself among the listed phases, one from the Materials Project, and the Materials Project or the COD lists a sample in its space group.", "The magnetic order is undecided, since the runs disagree on how the lowest states rank.", "The magnetic order is in doubt, since the runs that ranked the orders may have filled the orbitals differently.", "An earlier run with moments ended about 22 meV per atom below the ground state that is given, in a state of the electrons that the final runs didn't find again. So the crystal's energy is probably too high by about that, and the differences between its magnetic orders are in doubt.", "The band gap is indirect, from M to Γ. Both edges of the gap belong to the minority spin. The least direct gap within one spin lies at M."]}, "run_times": {"relaxation_and_ground_state": ["Our DFT code, r²SCAN single point, 6 runs: from 8 s (14 atoms, 48 k-points, light settings) to 51 s (28 atoms, 32 k-points, spin-polarised, light settings) on 4 vCPUs, summing to 2.6 min.", "Our DFT code, r²SCAN single point, 7 runs (spin-polarised): from 15 s (28 atoms, 24 k-points, light settings) to 9.5 min (28 atoms, 90 k-points) on 16 vCPUs (AMD EPYC), summing to 24 min.", "Our DFT code, r²SCAN relaxation, 3 runs (spin-polarised): from 33 s (14 atoms, 48 k-points, 5 steps) to 8.2 min (28 atoms, 24 k-points, 2 steps) on 16 vCPUs (AMD EPYC), summing to 10 min.", "Our DFT code, r²SCAN relaxation, with its SCF unconverged (28 atoms, 24 k-points, spin-polarised): 2.1 min on 16 vCPUs (AMD EPYC).", "Our DFT code, r²SCAN single point with band energies (14 atoms, 48 k-points, bands at 38 k-points, spin-polarised): 15 s on 16 vCPUs (AMD EPYC).", "Our DFT code, r²SCAN single point with band energies (14 atoms, 48 k-points, bands at 21 k-points, spin-polarised): 33 s on 4 vCPUs (AMD EPYC).", "Our DFT code, r²SCAN+SOC single point with band energies, 2 runs (14 atoms, 36 k-points): 42 s (bands at 12 k-points) and 2.1 min (with a search for the band edges over many further k-points) on 16 vCPUs (AMD EPYC).", "Together these used 11 vCPU-hours."]}}